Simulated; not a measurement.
{"formula": "La3Mg2Al", "space_group": "P-3m1", "property": "relaxed structure and formation energy", "method": {"name": "r²SCAN", "program": "dft", "known_error": "On alloys and other crystals with few anions or none in our tests, it missed measured formation enthalpies by 0.05 eV per atom and volumes by 1.5% on average. Its competing phases and elements may have used any of our builds. Put on one zero, their energies agreed within 0.13 meV per atom in nine of ten, but about one magnetic run in fifty ended in another state."}, "notes": ["A learned potential took the relaxation's first steps, and DFT finished it. No distortion of lower symmetry was looked for, except any that an order of spins or orbitals brings, so the crystal may be unstable against one.", "The hull is built from a list of measured and predicted phases of these elements, in the same method. Most of those were relaxed by a learned potential and then loosely by DFT, which in a few left the potential's cell as it was.", "The states at the Fermi level are averaged over about 0.1 eV.", "A label such as La1 counts that element's sites, in the structure's order.", "The formation energy is relative to double hcp La, hcp Mg and fcc Al.", "Our list of phases has no other structure of this formula, so none was compared."], "structure": {"cell": {"a": 5.533, "c": 6.777}, "sites": [["La", "1a", 0, 0, 0], ["La", "2d", "1/3", "2/3", 0.345], ["Mg", "2d", "1/3", "2/3", 0.8468], ["Al", "1b", 0, 0, 0.5]], "relaxed_in": "r²SCAN", "before_relaxation": {"source": "a calculated one from the Alexandria database", "space_group": "P-3m1", "cell": {"a": 5.508, "c": 6.755}, "sites": [["La", "1a", 0, 0, 0], ["La", "2d", "1/3", "2/3", 0.3429], ["Mg", "2d", "1/3", "2/3", 0.8441], ["Al", "1b", 0, 0, 0.5]]}}, "values": {"formation_energy_eV_per_atom": -0.214, "energy_above_hull_meV_per_atom": 25, "cohesive_energy_eV_per_atom": 3.35, "band_gap_eV": 0.0, "states_at_fermi_level_per_eV_per_atom": 0.98, "unenhanced_sommerfeld_coefficient_mJ_per_K2_per_mol_of_atoms": 2.32, "density_g_per_cm3": 4.55, "volume_Å3_per_atom": 29.95, "magnetic_order": "none", "dimensions_of_bonding": 3, "is_polar": false, "nearest_neighbours_Å": {"La–Al": 3.36, "La–Mg": 3.36}, "neighbours": {"La1": "6 Mg at 3.36 Å, 2 Al at 3.39 Å and 6 La at 3.96 Å", "La2": "3 Al at 3.36 Å, 5 Mg (1 at 3.38, 1 at 3.40 and 3 at 3.45 Å) and 6 La (3 at 3.82 and 3 at 3.96 Å)", "Mg": "8 La at 3.36 to 3.45 Å", "Al": "8 La (6 at 3.36 and 2 at 3.39 Å) [cube]"}, "shortest_distances_of_other_pairs_Å": {"Mg–Mg": 3.81, "Mg–Al": 3.97}, "lowest_mixture_of_other_formulas": [{"formula": "LaMg2", "space_group": "Fd-3m", "share_of_atoms": 0.5, "formation_energy_eV_per_atom": -0.15, "structure_is_from": "the Materials Project"}, {"formula": "La3Al", "space_group": "P6_3/mmc", "share_of_atoms": 0.333, "formation_energy_eV_per_atom": -0.259, "structure_is_from": "the Materials Project"}, {"formula": "LaAl", "space_group": "Cmcm", "share_of_atoms": 0.167, "formation_energy_eV_per_atom": -0.466, "structure_is_from": "the Materials Project"}], "energy_above_that_mixture_meV_per_atom": 25}, "notes_on_the_results": {"notes": ["The relaxed crystal is itself among the listed phases, one from Alexandria.", "No lower state came from starting with parallel or opposed spins."]}, "run_times": {"relaxation_and_ground_state": ["The learned potential PET-MAD, first guess at the structure, which DFT may not use (6 atoms): 13 s on 4 vCPUs (AMD EPYC).", "r²SCAN single point, 11 runs: from 6 s (6 atoms, 243 k-points, light settings) to 17 s (12 atoms, 144 k-points, spin-polarised, light settings) on 4 vCPUs (AMD EPYC), summing to 2.0 min.", "r²SCAN single point (12 atoms, 144 k-points, spin-polarised, light settings): 11 s on 16 vCPUs (AMD EPYC).", "r²SCAN relaxation (6 atoms, 288 k-points, 5 steps): 16 s on 4 vCPUs (AMD EPYC).", "r²SCAN single point with band energies (6 atoms, 288 k-points, bands at 131 k-points): 15 s on 4 vCPUs (AMD EPYC).", "Together these used 14 vCPU-minutes."]}}